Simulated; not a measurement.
{"formula": "Er2ZrS5", "space_group": "Pnma", "property": "refractive index and optical absorption", "method": {"name": "r²SCAN by independent particles, moved to HSE06's gap, without excitons, local fields, phonons or spin–orbit coupling", "program": "our DFT code", "known_error": "We have no test with 4f electrons held in the core, and in our tests on 54 other crystals with direct gaps over 1.2 eV, it missed the refractive index measured below the gap by 3% on average."}, "notes": ["The 4f electrons of Er are held in the core, so every transition from or to them is missing, and the real crystal can absorb light below these onsets.", "The onsets share the error of HSE06's gap. In our tests on six semiconductors with 4f electrons in the core, HSE06's gap was narrower than the measured one, mostly an edge of absorption, by 0.35 eV on average and by up to 0.6.", "The remaining notes are on the crystal's structure and ground state.", "Er is calculated as trivalent, with its 4f electrons held in the core, so their moment and levels are left out. Its PAW file is pslibrary's, regenerated with an added f projector that was set by agreement with VASP.", "The gap in r²SCAN is typically 20 to 30% too narrow, by our tests."], "caution": "Some of these results are doubtful; see the notes after them.", "values": {"refractive_index_at_long_wavelengths": 2.81, "electronic_permittivity": 7.91, "refractive_index_at_589_nm": 3.06, "refractive_index_at_589_nm_by_polarisation": {"along a": 3.03, "along b": 3.12, "along c": 3.03}, "birefringence_at_long_wavelengths": 0.065, "birefringence_at_589_nm": 0.095, "abbe_number": null, "onset_of_direct_absorption_at_1_per_μm_eV": 2.52, "onset_above_band_gap_eV": 0.45, "onset_of_direct_absorption_at_10_per_μm_eV": 3.03, "direct_absorption_at_589_nm_per_μm": 0.049, "efficiency_of_an_ideal_solar_cell_0.5_μm_thick_by_direct_absorption_percent": 10.5}, "structure": {"cell": {"a": 11.552, "b": 7.673, "c": 7.215}, "sites": [["Er", "8d", 0.1797, 0.003, 0.0178], ["Zr", "4c", 0.4946, 0.25, 0.0783], ["S", "4c", 0.2088, 0.25, 0.3058], ["S", "4c", 0.3186, 0.25, 0.828], ["S", "4c", 0.4976, 0.25, 0.4508], ["S", "8d", 0.0971, 0.037, 0.6594]], "relaxed_in": "r²SCAN", "starting_structure": "a calculated one from the Materials Project"}, "ground_state": {"method": "r²SCAN", "program": "our DFT code", "energy_above_hull_meV_per_atom": 11, "magnetic_order_without_4f_moments": "none"}, "notes_on_the_results": {"notes": ["Every transition is moved up by 0.48 eV, which makes the least direct gap 2.07 eV, as in HSE06. That is also its band gap.", "The transition across r²SCAN's least direct gap, at Γ, is weak: its Kane energy 2|p|²/m is 0.08 eV, as a mean over polarisations (0.00 along a, 0.00 along b and 0.23 along c). The first transition at that point whose mean Kane energy is 1 eV or more lies 0.89 eV higher.", "Direct absorption that is under 1 per μm, but can still matter in a thick piece, begins at the least direct gap of 2.07 eV.", "Some polarisation reaches 1 per μm at 2.42 eV, and at 2.74 eV all of them do, a spread of 0.32 eV. By axis, it is first reached at 2.56 eV along a, 2.42 eV along b and 2.74 eV along c. In between, the strongest absorption falls back to 1.2 per μm, at 2.61 eV.", "Up to 9 eV, the mean ε₂, smoothed by 0.1 eV, has a peak of 13 at 5.6 eV.", "Light of 589 nm lies above the direct gap, so the index there is the real part of a complex one, which we haven't tested and which can change fast with the wavelength. The mean index rises by 0.2480 from 656 to 486 nm, for an Abbe number of 8.3, which doesn't count, since the crystal absorbs at or near those wavelengths.", "Sunlight (AM1.5G) offers 13.0 mA/cm² above the band gap of 2.07 eV, of which a film 500 nm thick on a mirror, with no reflection at its front, absorbs 6.5. With only the radiative loss of a perfect absorber with that gap, a film's efficiency would be 10.5%."]}, "run_times": {"this_property": ["Our DFT code, HSE06 single point with band energies (32 atoms, 18 k-points, bands at 4 k-points): 6.2 min on 32 vCPUs (AMD EPYC).", "Our DFT code, r²SCAN single point with independent-particle optics (32 atoms, 24 k-points, 311 bands, k·p interpolation between the k-points): 3.6 min on 4 vCPUs (AMD EPYC).", "Our DFT code, r²SCAN single point with independent-particle optics (32 atoms, 24 k-points, 1 k-point for the optics, 111 empty bands): 67 s on 4 vCPUs (AMD EPYC).", "Together these used 3.6 vCPU-hours."]}}